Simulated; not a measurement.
{"material": "amorphous Si₀.₈Al₀.₂O₁.₉ on monolayer WSe₂", "family": "amorphous insulators on monolayer channels", "design": {"channel": "WSe2", "host": "Si", "guest": "Al", "share": 0.2, "nitrogen": 0}, "what": "one periodic stack of amorphous Si₀.₈Al₀.₂O₁.₉ and monolayer WSe₂, with two interfaces", "formula": "Al10W12H8O99Se24Si40", "method": "A stack is periodic, with one perfect trigonal prismatic sheet of 12 formula units between the two faces of a film of the insulator. The film was melted and quenched alone by the learned potential PET-MAD, with every mass set to 25 u, and four hydrogens on each face, which extra anions balance (two H₂O in an oxide). Restraints kept it within 21 Å, the anions apart, and each hydrogen on an anion near its face. That potential, with D3's dispersion, laid the sheet on the film and set the stack's height. Then r²SCAN+rVV10 relaxed its atoms for up to about eight steps at Γ, and r²SCAN at one other k-point lined up the sheet and the film's middle by the potentials at their atoms. The insulator's edges are medians over 6 cells of the glass alone, which PET-MAD quenched and r²SCAN relaxed. They are from PBE0 with 1/ε∞ of exact exchange, in one snapshot of PET-MAD's zero-point and 300 K vibrations. The sheet is cut from the 2H crystal, as r²SCAN+rVV10 relaxes that. Its edges are the free sheet's in HSE06, each moved as spin–orbit coupling moves r²SCAN's. The code is our DFT code, but for the crystal, the spin–orbit shifts and the glass's ε∞, which are VASP's.", "check_against_measurements": {"summary": "This method failed its check, against 20 barriers for holes by photoemission on MoS₂ and WS₂ of one or more layers. A change of insulator was 1.31 eV off (root mean square), where 0.5 was allowed and predicting no change gives 1.28. The values were 1.0 eV off, and the worst, one each of TiO₂ and ZnO, 2.5 eV. Three changes of channel on silica were 0.95 eV off, against 0.57. Six conduction edges by internal photoemission were from 0.4 eV too low to 1.4 eV too high. These figures are from before hydrogen was tethered to the anions in the melt. The channel's gap, which the barrier for electrons subtracts, is unchecked, as are the density, the permittivity and the bonds.", "properties": {}}, "caveats": ["The barriers rest on the dipoles of the film's faces, which the potential and the assumed amount of hydrogen set, and the standard errors leave that out. The potential feels no long-range field, and nothing keeps a film unpolarised. So a stack's barriers are for the film's middle, between faces whose own can differ by 2 eV. An insulator that is grown on a sheet may meet it quite differently, and its screening of the sheet's gap isn't included.", "A stack has a gap if r²SCAN gives it over 0.3 eV at its one k-point. The others are averaged in, and the mean is unsound if they are the majority.", "By our own rule, a cell is partly crystallised if its cations' strongest Bragg peak is over half a perfect crystal's. Glassy ones have 0.15 to 0.4 of it, and some lie between.", "The hybrid's gaps of these glasses can miss those of real films by about 2 eV either way. Silica's is 9.9 eV against a measured 8.9 (Afanas'ev and Stesmans, 2000).", "The quick quench leaves defects in some films, such as molecules of water, or silicon with under four anions."], "against_photoemission": "This very pair wasn't compared. In the check's SiO₂ on multilayer WSe₂, the insulator's conduction edge over the channel's valence edge is 0.41 eV below one group's measured value. This design may miss by another amount.", "this_stack": {"electron_barrier_ev": 1.824, "hole_barrier_ev": 5.39, "r2scan_gap_at_one_k_point_ev": 2.272}, "mean_of_all_stacks": {"electron_barrier_ev": 1.92, "hole_barrier_ev": 5.294, "percent_with_a_gap": 100.0}, "partly_crystallised": false, "strongest_bragg_peak_of_the_cations": 0.216, "closest_pair_across_without_hydrogen": {"atoms": "Se–O", "angstrom": 2.93}, "hydrogens_on_no_anion": 0, "oxygens_with_two_or_more_hydrogens": 0, "silicons_with_under_four_anions": 0, "quench_ps": 13.8, "structure_from_learned_potential": {"lattice_angstrom": [[11.424, 0.0, 0.0], [-5.712, 9.894, 0.0], [0.0, 0.0, 28.163]], "sites_fractional": [["W", 0.1754, 0.6855, 0.0514], ["Se", 0.8428, 0.3518, 0.9918], ["Se", 0.8426, 0.3531, 0.1097], ["W", 0.3426, 0.0197, 0.0515], ["Se", 0.0103, 0.6861, 0.9918], ["Se", 0.0083, 0.6851, 0.1101], ["W", 0.1752, 0.1854, 0.0508], ["Se", 0.8423, 0.8527, 0.992], ["Se", 0.8425, 0.8523, 0.1103], ["W", 0.3418, 0.5201, 0.0509], ["Se", 0.0091, 0.1853, 0.9922], ["Se", 0.0094, 0.1857, 0.1101], ["W", 0.509, 0.8532, 0.0523], ["Se", 0.1754, 0.5195, 0.9919], ["Se", 0.1754, 0.5188, 0.1103], ["W", 0.5095, 0.3523, 0.0504], ["Se", 0.1758, 0.0186, 0.9921], ["Se", 0.1751, 0.0192, 0.11], ["W", 0.6764, 0.6861, 0.0512], ["Se", 0.3424, 0.3529, 0.9916], ["Se", 0.3426, 0.3538, 0.1087], ["W", 0.8425, 0.0189, 0.0512], ["Se", 0.509, 0.6882, 0.993], ["Se", 0.5091, 0.685, 0.1103], ["W", 0.6758, 0.1857, 0.0509], ["Se", 0.3433, 0.8533, 0.9933], ["Se", 0.3412, 0.8525, 0.1109], ["W", 0.8429, 0.5195, 0.0505], ["Se", 0.5088, 0.185, 0.9917], ["Se", 0.51, 0.1868, 0.1096], ["W", 0.0086, 0.8517, 0.051], ["Se", 0.6761, 0.5194, 0.9918], ["Se", 0.6758, 0.5182, 0.1096], ["W", 0.0095, 0.3524, 0.051], ["Se", 0.6747, 0.0178, 0.9929], ["Se", 0.6768, 0.0204, 0.1106], ["O", 0.4363, 0.9328, 0.612], ["Si", 0.996, 0.4884, 0.3915], ["Si", 0.7468, 0.0633, 0.6838], ["O", 0.3782, 0.2242, 0.1996], ["Si", 0.8832, 0.1532, 0.5926], ["Si", 0.5289, 0.6164, 0.753], ["O", 0.457, 0.7228, 0.4705], ["O", 0.8506, 0.0878, 0.808], ["O", 0.8592, 0.012, 0.5702], ["Si", 0.479, 0.6897, 0.5235], ["Si", 0.0448, 0.2412, 0.3996], ["Si", 0.453, 0.0084, 0.7135], ["Si", 0.6194, 0.3184, 0.8418], ["O", 0.7938, 0.8725, 0.8593], ["Si", 0.1655, 0.7188, 0.8481], ["Si", 0.8961, 0.521, 0.3061], ["O", 0.7807, 0.4164, 0.8504], ["O", 0.573, 0.5385, 0.22], ["Al", 0.6766, 0.5302, 0.6699], ["O", 0.5318, 0.5989, 0.3988], ["Si", 0.9039, 0.395, 0.5419], ["O", 0.0124, 0.5043, 0.333], ["Si", 0.2246, 0.3331, 0.3095], ["Al", 0.6972, 0.707, 0.843], ["O", 0.8853, 0.652, 0.3264], ["O", 0.9439, 0.5603, 0.7759], ["Al", 0.5107, 0.7322, 0.4131], ["Si", 0.7701, 0.8217, 0.7025], ["O", 0.6148, 0.8178, 0.5461], ["O", 0.2551, 0.7248, 0.8944], ["O", 0.77, 0.1306, 0.6313], ["O", 0.1953, 0.9864, 0.3512], ["O", 0.4335, 0.1027, 0.6736], ["O", 0.5305, 0.364, 0.8724], ["O", 0.605, 0.0363, 0.7071], ["O", 0.5266, 0.5873, 0.81], ["O", 0.3494, 0.649, 0.5561], ["Si", 0.5225, 0.5368, 0.3483], ["O", 0.146, 0.1483, 0.6821], ["O", 0.1889, 0.7241, 0.5043], ["O", 0.7785, 0.4149, 0.5612], ["Si", 0.7521, 0.0172, 0.4273], ["Al", 0.07, 0.9641, 0.6921], ["O", 0.0922, 0.8882, 0.5436], ["O", 0.0851, 0.889, 0.6419], ["O", 0.3884, 0.7316, 0.3732], ["O", 0.3173, 0.0436, 0.2662], ["O", 0.2835, 0.2834, 0.6037], ["O", 0.1229, 0.2171, 0.7768], ["O", 0.4939, 0.3274, 0.5431], ["O", 0.3892, 0.5963, 0.7324], ["O", 0.1566, 0.8733, 0.4376], ["Al", 0.9557, 0.2081, 0.7682], ["Al", 0.2292, 0.1749, 0.7419], ["Si", 0.5504, 0.3597, 0.7352], ["Si", 0.8785, 0.0357, 0.8566], ["O", 0.1013, 0.6305, 0.417], ["O", 0.5922, 0.3378, 0.7866], ["O", 0.7756, 0.0021, 0.483], ["O", 0.3666, 0.4327, 0.3345], ["O", 0.007, 0.3707, 0.7845], ["Si", 0.1078, 0.7257, 0.4598], ["O", 0.6663, 0.1001, 0.4197], ["Si", 0.9234, 0.7202, 0.273], ["Si", 0.5267, 0.4507, 0.498], ["O", 0.0679, 0.8571, 0.2722], ["O", 0.8085, 0.7428, 0.2495], ["O", 0.2691, 0.8273, 0.3135], ["O", 0.3011, 0.1332, 0.4283], ["Si", 0.2668, 0.5527, 0.694], ["Si", 0.1791, 0.2061, 0.8317], ["O", 0.6199, 0.4673, 0.614], ["Si", 0.3616, 0.1997, 0.2563], ["O", 0.9209, 0.9096, 0.7211], ["O", 0.2095, 0.8672, 0.83], ["Al", 0.8181, 0.4971, 0.4598], ["O", 0.0468, 0.1043, 0.8625], ["O", 0.1388, 0.2359, 0.442], ["O", 0.9263, 0.688, 0.5777], ["Al", 0.455, 0.4575, 0.8579], ["O", 0.6033, 0.7825, 0.2295], ["O", 0.8473, 0.4667, 0.4018], ["O", 0.1704, 0.4107, 0.276], ["Si", 0.2664, 0.2291, 0.4611], ["O", 0.0069, 0.641, 0.8641], ["O", 0.188, 0.7536, 0.6041], ["Si", 0.8789, 0.5658, 0.8276], ["O", 0.2703, 0.1424, 0.8123], ["Si", 0.9391, 0.7683, 0.5272], ["Si", 0.6432, 0.677, 0.2521], ["O", 0.8329, 0.8153, 0.5152], ["Si", 0.3286, 0.215, 0.5635], ["O", 0.5408, 0.9815, 0.3345], ["Si", 0.3234, 0.8014, 0.642], ["O", 0.3324, 0.8566, 0.6956], ["O", 0.7607, 0.7017, 0.6701], ["O", 0.1138, 0.2431, 0.3495], ["O", 0.2481, 0.2303, 0.2764], ["Si", 0.5615, 0.0816, 0.3792], ["O", 0.5085, 0.2894, 0.2805], ["O", 0.665, 0.8764, 0.4022], ["O", 0.5806, 0.1632, 0.8523], ["O", 0.0331, 0.2257, 0.6158], ["O", 0.3927, 0.2772, 0.727], ["O", 0.1842, 0.6284, 0.8072], ["O", 0.3914, 0.9714, 0.3944], ["O", 0.8323, 0.0975, 0.901], ["Al", 0.1951, 0.6382, 0.5535], ["O", 0.7569, 0.3785, 0.3046], ["O", 0.5911, 0.649, 0.306], ["O", 0.8716, 0.2421, 0.5507], ["O", 0.6694, 0.4831, 0.4787], ["O", 0.3214, 0.6607, 0.6498], ["O", 0.7932, 0.641, 0.8231], ["O", 0.1835, 0.9994, 0.7387], ["O", 0.2273, 0.4057, 0.6726], ["O", 0.139, 0.5528, 0.7184], ["O", 0.9355, 0.5898, 0.2523], ["O", 0.8978, 0.109, 0.4024], ["O", 0.6629, 0.3838, 0.6964], ["Al", 0.2702, 0.9959, 0.7908], ["O", 0.3349, 0.0884, 0.5856], ["Si", 0.1702, 0.2662, 0.6433], ["O", 0.5874, 0.2086, 0.5989], ["O", 0.605, 0.4559, 0.3517], ["O", 0.947, 0.6815, 0.4792], ["Si", 0.6093, 0.3358, 0.3254], ["O", 0.7263, 0.9143, 0.673], ["Si", 0.7677, 0.9119, 0.5284], ["Si", 0.6321, 0.3601, 0.5826], ["Si", 0.2092, 0.9274, 0.3], ["O", 0.4043, 0.3722, 0.4614], ["Si", 0.0775, 0.8107, 0.5953], ["Si", 0.0662, 0.5242, 0.771], ["O", 0.5156, 0.5667, 0.5246], ["O", 0.6614, 0.7635, 0.7478], ["O", 0.8783, 0.1588, 0.714], ["O", 0.2809, 0.3533, 0.8537], ["Si", 0.3915, 0.8545, 0.3484], ["O", 0.4269, 0.032, 0.7672], ["O", 0.5744, 0.6115, 0.8914], ["O", 0.9006, 0.4233, 0.4866], ["O", 0.5652, 0.2166, 0.3641], ["Si", 0.4505, 0.0821, 0.618], ["O", 0.0461, 0.4952, 0.5662], ["O", 0.0338, 0.3755, 0.4058], ["O", 0.5696, 0.5165, 0.7248], ["Si", 0.2554, 0.9925, 0.4034], ["O", 0.2399, 0.178, 0.5161], ["H", 0.3823, 0.3063, 0.1888], ["H", 0.6001, 0.4726, 0.2264], ["H", 0.613, 0.7951, 0.1956], ["H", 0.1272, 0.4538, 0.2922], ["H", 0.7813, 0.1385, 0.8898], ["H", 0.6075, 0.5987, 0.9215], ["H", 0.3418, 0.8055, 0.8958], ["H", 0.5542, 0.1074, 0.8239]]}, "structure_after_r2scan": {"lattice_angstrom": [[11.424, 0.0, 0.0], [-5.712, 9.894, 0.0], [0.0, 0.0, 28.163]], "sites_fractional": [["W", 0.2134, 0.7344, 0.0519], ["Se", 0.8812, 0.4011, 0.9922], ["Se", 0.8813, 0.4022, 0.1113], ["W", 0.3806, 0.0693, 0.0519], ["Se", 0.0481, 0.7349, 0.992], ["Se", 0.0472, 0.735, 0.1111], ["W", 0.2128, 0.2341, 0.0515], ["Se", 0.8804, 0.9023, 0.9921], ["Se", 0.881, 0.9019, 0.1111], ["W", 0.3803, 0.5688, 0.0519], ["Se", 0.0464, 0.2344, 0.9921], ["Se", 0.0473, 0.2345, 0.1113], ["W", 0.547, 0.9024, 0.0526], ["Se", 0.2134, 0.5674, 0.9927], ["Se", 0.2136, 0.568, 0.1114], ["W", 0.5467, 0.4005, 0.0516], ["Se", 0.2138, 0.068, 0.9921], ["Se", 0.2124, 0.0672, 0.1107], ["W", 0.7143, 0.7364, 0.0518], ["Se", 0.38, 0.4018, 0.9924], ["Se", 0.3798, 0.4014, 0.1104], ["W", 0.8806, 0.0685, 0.0518], ["Se", 0.5469, 0.7369, 0.993], ["Se", 0.5474, 0.7352, 0.1113], ["W", 0.714, 0.2359, 0.052], ["Se", 0.3809, 0.9023, 0.9932], ["Se", 0.3795, 0.9021, 0.1115], ["W", 0.8824, 0.5685, 0.0515], ["Se", 0.5475, 0.2348, 0.9921], ["Se", 0.5478, 0.2352, 0.1111], ["W", 0.0466, 0.9008, 0.0514], ["Se", 0.7146, 0.5686, 0.9929], ["Se", 0.7147, 0.5682, 0.1104], ["W", 0.0474, 0.401, 0.052], ["Se", 0.7125, 0.0682, 0.9935], ["Se", 0.7146, 0.0695, 0.1115], ["O", 0.427, 0.9203, 0.611], ["Si", 0.986, 0.4771, 0.3904], ["Si", 0.7397, 0.0559, 0.6832], ["O", 0.3859, 0.2322, 0.2013], ["Si", 0.8754, 0.142, 0.5924], ["Si", 0.5239, 0.6056, 0.7527], ["O", 0.4501, 0.7167, 0.4705], ["O", 0.8453, 0.0728, 0.8065], ["O", 0.8488, 0.9986, 0.5711], ["Si", 0.4691, 0.6778, 0.5231], ["Si", 0.0331, 0.2289, 0.3992], ["Si", 0.4439, 0.9962, 0.7129], ["Si", 0.615, 0.3039, 0.8387], ["O", 0.7877, 0.8584, 0.8581], ["Si", 0.1598, 0.7079, 0.8488], ["Si", 0.8803, 0.5079, 0.3062], ["O", 0.7751, 0.4024, 0.8489], ["O", 0.5647, 0.5301, 0.221], ["Al", 0.6661, 0.521, 0.6678], ["O", 0.5199, 0.5869, 0.4004], ["Si", 0.8948, 0.3821, 0.5416], ["O", 0.0004, 0.4941, 0.3321], ["Si", 0.214, 0.3187, 0.3115], ["Al", 0.6911, 0.6919, 0.8443], ["O", 0.8714, 0.6386, 0.3279], ["O", 0.9397, 0.5499, 0.7756], ["Al", 0.5008, 0.7222, 0.4127], ["Si", 0.7607, 0.8122, 0.7005], ["O", 0.604, 0.8025, 0.5474], ["O", 0.2561, 0.7199, 0.8931], ["O", 0.7633, 0.1243, 0.6307], ["O", 0.188, 0.9765, 0.3497], ["O", 0.421, 0.0884, 0.673], ["O", 0.523, 0.3495, 0.867], ["O", 0.597, 0.0279, 0.706], ["O", 0.5225, 0.577, 0.8096], ["O", 0.3384, 0.6357, 0.5552], ["Si", 0.5069, 0.5177, 0.3508], ["O", 0.1399, 0.1366, 0.6815], ["O", 0.1788, 0.7127, 0.5037], ["O", 0.7686, 0.3999, 0.5613], ["Si", 0.7404, 0.0028, 0.4288], ["Al", 0.0623, 0.9528, 0.6918], ["O", 0.0817, 0.8754, 0.5436], ["O", 0.0773, 0.8757, 0.6419], ["O", 0.3807, 0.7238, 0.3725], ["O", 0.2969, 0.0302, 0.2614], ["O", 0.2754, 0.2715, 0.603], ["O", 0.1172, 0.2063, 0.7756], ["O", 0.4832, 0.3139, 0.5423], ["O", 0.3828, 0.5814, 0.7316], ["O", 0.144, 0.8605, 0.4365], ["Al", 0.9498, 0.1966, 0.7678], ["Al", 0.2248, 0.1633, 0.7419], ["Si", 0.5461, 0.3483, 0.7332], ["Si", 0.8734, 0.0213, 0.8553], ["O", 0.0911, 0.6188, 0.4164], ["O", 0.5937, 0.3201, 0.7824], ["O", 0.7647, 0.9853, 0.4841], ["O", 0.3505, 0.4038, 0.3418], ["O", 0.0022, 0.3593, 0.7845], ["Si", 0.0974, 0.7139, 0.4592], ["O", 0.6501, 0.0809, 0.4234], ["Si", 0.9062, 0.7076, 0.2746], ["Si", 0.5165, 0.4377, 0.4974], ["O", 0.0528, 0.8413, 0.2733], ["O", 0.7917, 0.7342, 0.2535], ["O", 0.2645, 0.8214, 0.3116], ["O", 0.2881, 0.1199, 0.4275], ["Si", 0.2601, 0.5405, 0.6939], ["Si", 0.1729, 0.1946, 0.8308], ["O", 0.6107, 0.4595, 0.6114], ["Si", 0.3516, 0.1907, 0.2562], ["O", 0.9116, 0.8975, 0.7194], ["O", 0.1965, 0.854, 0.8296], ["Al", 0.8082, 0.4842, 0.4595], ["O", 0.0416, 0.0888, 0.8606], ["O", 0.1293, 0.2259, 0.4413], ["O", 0.9181, 0.6733, 0.5778], ["Al", 0.4483, 0.4453, 0.8574], ["O", 0.5869, 0.7768, 0.2362], ["O", 0.8374, 0.4534, 0.4017], ["O", 0.174, 0.412, 0.2805], ["Si", 0.256, 0.2169, 0.4603], ["O", 0.0004, 0.6271, 0.8641], ["O", 0.1795, 0.7408, 0.6036], ["Si", 0.8734, 0.5532, 0.8275], ["O", 0.2647, 0.1321, 0.8101], ["Si", 0.929, 0.754, 0.5276], ["Si", 0.6261, 0.6665, 0.2541], ["O", 0.8214, 0.7996, 0.5162], ["Si", 0.3187, 0.2021, 0.5626], ["O", 0.5342, 0.9754, 0.3357], ["Si", 0.3158, 0.7886, 0.6415], ["O", 0.3252, 0.8437, 0.6949], ["O", 0.7485, 0.6924, 0.6672], ["O", 0.0945, 0.2235, 0.3485], ["O", 0.237, 0.2217, 0.2756], ["Si", 0.551, 0.0699, 0.3818], ["O", 0.4862, 0.2627, 0.2881], ["O", 0.6571, 0.8639, 0.4021], ["O", 0.5766, 0.1494, 0.8504], ["O", 0.0256, 0.2134, 0.6152], ["O", 0.3874, 0.2686, 0.726], ["O", 0.179, 0.6166, 0.8081], ["O", 0.3797, 0.9588, 0.3946], ["O", 0.8327, 0.0861, 0.8998], ["Al", 0.1851, 0.6265, 0.553], ["O", 0.7429, 0.3639, 0.306], ["O", 0.5629, 0.6228, 0.3063], ["O", 0.8655, 0.2299, 0.5496], ["O", 0.6606, 0.471, 0.4793], ["O", 0.3138, 0.6481, 0.6493], ["O", 0.7863, 0.6272, 0.8225], ["O", 0.1757, 0.9867, 0.738], ["O", 0.2193, 0.3939, 0.6718], ["O", 0.1341, 0.5425, 0.7187], ["O", 0.9151, 0.5769, 0.2527], ["O", 0.885, 0.0998, 0.4044], ["O", 0.6531, 0.3728, 0.692], ["Al", 0.2607, 0.9821, 0.7905], ["O", 0.3236, 0.0743, 0.5845], ["Si", 0.1626, 0.254, 0.643], ["O", 0.5754, 0.1966, 0.5988], ["O", 0.5975, 0.4456, 0.3544], ["O", 0.9371, 0.6691, 0.4792], ["Si", 0.5973, 0.322, 0.3288], ["O", 0.7192, 0.9075, 0.6715], ["Si", 0.757, 0.8965, 0.5298], ["Si", 0.6222, 0.3481, 0.5822], ["Si", 0.1984, 0.9166, 0.2979], ["O", 0.3955, 0.3582, 0.4604], ["Si", 0.0688, 0.7976, 0.5953], ["Si", 0.0616, 0.5132, 0.7716], ["O", 0.5028, 0.553, 0.5232], ["O", 0.6518, 0.754, 0.7452], ["O", 0.8711, 0.1506, 0.7134], ["O", 0.2742, 0.3416, 0.8527], ["Si", 0.3843, 0.8464, 0.3472], ["O", 0.4167, 0.0176, 0.7666], ["O", 0.568, 0.5959, 0.8915], ["O", 0.891, 0.4112, 0.4864], ["O", 0.5616, 0.2093, 0.3699], ["Si", 0.4391, 0.0688, 0.6174], ["O", 0.0362, 0.4839, 0.566], ["O", 0.0265, 0.366, 0.4044], ["O", 0.5677, 0.5071, 0.7249], ["Si", 0.2436, 0.9798, 0.4023], ["O", 0.2294, 0.1659, 0.5153], ["H", 0.4201, 0.3273, 0.1953], ["H", 0.6241, 0.5348, 0.1957], ["H", 0.5888, 0.7944, 0.2027], ["H", 0.1264, 0.4517, 0.2957], ["H", 0.7728, 0.1186, 0.8906], ["H", 0.6009, 0.5843, 0.9218], ["H", 0.31, 0.8087, 0.9065], ["H", 0.5457, 0.0899, 0.8231]]}, "definitions": "The barrier for holes is the channel's valence edge less the insulator's, and that for electrons is the insulator's conduction edge less the channel's. By our own rule, the glass's valence edge passes over one filled level for every 20 anions, which in oxides usually puts it 0.2 to 0.7 eV under the highest, and with nitrogen can put it further. Its conduction edge passes over up to as many empty levels that are spread over fewer than ten atoms.", "run_times": ["r²SCAN and HSE06 on the channel in our DFT code, 2 runs (3 to 12 atoms): 24 to 45 s each on 16 vCPUs (AMD EPYC, Intel Xeon).", "melt, quench and vibrations of the glass with PET-MAD, 6 runs (116 atoms): 2,184 to 2,346 s each on 4 vCPUs (AMD EPYC).", "r²SCAN relaxation of the glass in our DFT code, 6 runs (116 atoms): 107 to 225 s each on 16 vCPUs (AMD EPYC, Intel Xeon).", "levels of the glass in our DFT code, once with HSE06 and twice with dielectric-dependent PBE0, 6 runs (116 atoms): 189 to 423 s each on 16 vCPUs (AMD EPYC).", "melt and quench of the film with PET-MAD, 16 runs (157 atoms): 2,177 to 3,056 s each on 4 vCPUs (AMD EPYC).", "relaxation of the sheet on the film with PET-MAD and D3, 16 runs (193 atoms): 423 to 910 s each on 4 vCPUs (AMD EPYC).", "r²SCAN+rVV10 relaxation of the stack in our DFT code, 16 runs (193 atoms): 66 to 148 s each on 16 vCPUs (AMD EPYC, Intel Xeon)."]}